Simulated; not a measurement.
{"formula": "CrP", "space_group": "Pnma", "property": "orbital make-up of the electronic states", "method": {"name": "r²SCAN, with Löwdin's projections of the states", "program": "our DFT code", "known_error": "In our tests on 61 crystals, our DFT code and VASP agreed within 0.05 eV on a centre and 1 point on a share nine times in ten, but another choice of orbitals often changes a share by 10 to 60% of itself, and typically moves a centre by 0.1 eV, or by 0.3 for an early metal's d and 0.7 for a metal's p."}, "notes": ["Our DFT code projects the states on free atoms' orbitals, made orthogonal by Löwdin's method, and our own script averages over energy, so counts and shares are approximate.", "A shell's centre is the mean energy of the middle 80% of its filled states, over all its element's atoms, and its marks are the means around their 10% and 90% points. Its count includes its share of the bonds, so a formally empty shell has one too.", "Energies are from the Fermi level, and states are counted down to −17 eV. A shell may have gaps between its marks, so its centre is a mean and needn't be a level. Weight in a distant band can pull a mark far out, and the centre too.", "Densities of states are of both spins, and are converged to about 5%, except beside narrow peaks and in dips. Those at the Fermi level are averaged over about 0.1 eV, so beside a steep edge they take in its tail.", "The rest of the states lies in shells that aren't named, such as most elements' outer s, or in no orbital, as between the atoms. Most metals' empty p shells aren't projected on, so their neighbours' counts and shares take in part of that weight.", "The remaining notes are on the crystal's structure and ground state.", "A non-collinear magnetic order, of which none was calculated, may be lower.", "r²SCAN can give a metal moments that are too large, or that the real one lacks, and can choose the wrong order."], "caution": "The crystal's structure or ground state is in some doubt; see the notes after the results.", "values": {"filled_shells": {"Cr 3d": {"electrons_per_atom": 5.1, "centre_eV": -2.81, "lower_mark_eV": -6.1, "upper_mark_eV": -1.2}, "P 3p": {"electrons_per_atom": 3.7, "centre_eV": -4.21, "lower_mark_eV": -6.7, "upper_mark_eV": -1.8}}, "states_at_the_fermi_level_per_eV_per_atom": 0.21, "mean_states_per_eV_per_atom_in_ranges_from_the_fermi_level": {"−1.5 to 0 eV": 0.46, "−0.3 to 0 eV": 0.13, "0 to 0.3 eV": 0.63, "0 to 1.5 eV": 0.69}, "shares_at_the_fermi_level_percent": {"Cr 3d": 82, "P 3p": 12, "the rest": 6}, "states_at_the_fermi_level_per_eV_per_atom_of_its_element": {"Cr 3d": 0.34, "P 3p": 0.049}}, "structure": {"cell": {"a": 5.367, "b": 3.481, "c": 5.963}, "sites": [["Cr", "4c", 0.0123, 0.25, 0.2078], ["P", "4c", 0.1995, 0.25, 0.5785]], "relaxed_in": "r²SCAN", "starting_structure": "a calculated one from the Materials Project"}, "ground_state": {"method": "r²SCAN", "program": "our DFT code", "energy_above_hull_meV_per_atom": 0, "magnetic_order": "antiferromagnetic"}, "notes_on_the_results": {"notes": ["Within 1.5 eV of the Fermi level the density of states, per eV and atom and averaged over about 0.1 eV, is highest (1.20) at the lower end of that range. Within 1.5 eV of the Fermi level it is lowest (0.12) at −0.15 eV.", "The remaining notes are on the crystal's structure and ground state.", "Learned potentials relaxed some other structures of this formula and put them higher, and DFT didn't calculate them, so one may still be lower."]}, "run_times": {"this_property": ["Our DFT code, r²SCAN single point with density of states (8 atoms, 420 k-points, 2,508-point k-mesh for the density of states, spin-polarised): 44 s on 16 vCPUs (AMD EPYC)."]}}